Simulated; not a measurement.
{"formula": "Fe2Pd", "space_group": "Fd-3m", "property": "plasma frequency and Fermi velocity", "method": {"name": "r²SCAN", "program": "The DFT code and BoltzTraP2 26.3.1", "known_error": "In our tests on 28 metals, its plasma frequencies missed the measured ones by 13% in the median and were mostly too high, most of all in the magnets Fe and FeSn, at 1.7 and 2.6 times the measured."}, "notes": ["BoltzTraP2 interpolated the bands from 220 irreducible k-points. The sums over the Fermi surface are at 300 K, without spin–orbit coupling. The plasma frequency is Drude's, unscreened. All electrons are taken to have one mean free path λ, which isn't calculated. Correlations that make electrons heavier are left out.", "These are the figures of the magnetic order that is given, and can change much with that order.", "The remaining notes are on the crystal's structure and ground state.", "r²SCAN puts the magnetic metals Cr, Fe and Co too low in energy beside many of their compounds, so one that has been made can seem unstable, most of all where that element is among its competing phases.", "r²SCAN can give a metal moments that are too large, or that the real one lacks, and can choose the wrong order."], "structure": {"origin_choice": 2, "cell": {"a": 6.792}, "sites": [["Fe", "16c", 0, 0, 0], ["Pd", "8b", 0.375, 0.375, 0.375]], "relaxed_in": "r²SCAN", "starting_structure": "a calculated one from the Open Quantum Materials Database"}, "values": {"plasma_frequency_eV": 5.8, "rms_fermi_velocity_1e5_m_per_s": 5.91, "resistivity_times_mean_free_path_1e-16_ohm_m2": 10.1, "spin_polarisation_of_current_percent": 49}, "ground_state": {"method": "r²SCAN", "program": "dft", "energy_above_hull_meV_per_atom": 73, "magnetic_order": "ferromagnetic"}, "notes_on_the_results": {"notes": ["The mean plasma frequency is 5.00 eV for the majority spin and 2.94 eV for the minority spin, which add in squares. In these sums the two spins have 0.12 and 0.36 states per eV and atom, with root-mean-square velocities of 10.2 and 3.46 × 10⁵ m/s. With one relaxation time, the current's spin polarisation is 49%, in favour of the majority spin."]}, "run_times": {"this_property": ["r²SCAN single point with band energies, 2 runs (6 atoms, 10×10×10 k-mesh, spin-polarised): 10 s (bands at 45 k-points) and 14 s (bands at 104 k-points) on 4 vCPUs (AMD EPYC).", "r²SCAN single point with band energies, 3 runs (6 atoms, 10×10×10 k-mesh, spin-polarised): from 9 s (bands at 320 k-points) to 14 s (bands at 220 k-points) on 16 vCPUs (AMD EPYC), summing to 35 s.", "BoltzTraP2, band interpolation and Boltzmann transport, 3 runs (6 atoms, 8 bands): from 17 s (104 irreducible k-points) to 19 s (45 irreducible k-points) on 4 vCPUs (AMD EPYC), summing to 53 s.", "Together these used 14 vCPU-minutes."]}}